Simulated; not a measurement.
{"formula": "ZnTiAs2O6", "space_group": "Cm", "property": "electric field gradients and quadrupole couplings", "method": {"name": "r²SCAN", "program": "dft", "known_error": "In our tests on 74 crystals, 83 quadrupole couplings of various elements lay typically 10% from the measured ones, and within 25% four times in five, though small ones can be far off."}, "notes": ["The gradients are for atoms at rest. Vzz is the tensor's principal value of largest size. A coupling is the size of eQVzz/h, for the isotope's tabulated quadrupole moment Q (Stone, IAEA, INDC(NDS)-0833, 2021). A site's number counts its element's sites in the structure's order.", "The remaining notes are on the crystal's structure and ground state.", "In a wide-gap oxide of Ti, V, Nb, Ta, Mo or W, the gap in r²SCAN is typically 0 to 15% below the measured edge of absorption, by our tests."], "caution": "Some of these results are doubtful; see the notes after them.", "values": {"sites": {"Zn": {"Vzz_1e21_V_per_m2": 6.99, "asymmetry": 0.24, "isotope": "67Zn", "quadrupole_coupling_size_MHz": 20.6, "highest_NQR_line_MHz": 6.11}, "Ti": {"Vzz_1e21_V_per_m2": 4.66, "asymmetry": 0.72, "isotope": "49Ti", "quadrupole_coupling_size_MHz": 27.8, "highest_NQR_line_MHz": 5.64}, "As1": {"Vzz_1e21_V_per_m2": -24.7, "asymmetry": 0.11, "Vzz_axis": "at 60° to its shortest bond (to O)", "isotope": "75As", "quadrupole_coupling_size_MHz": 186, "highest_NQR_line_MHz": 93.0}, "As2": {"Vzz_1e21_V_per_m2": -28.5, "asymmetry": 0.1, "Vzz_axis": "at 52° to its shortest bond (to O)", "isotope": "75As", "quadrupole_coupling_size_MHz": 214, "highest_NQR_line_MHz": 107}, "O1": {"Vzz_1e21_V_per_m2": -7.66, "asymmetry": 0.97, "isotope": "17O", "quadrupole_coupling_size_MHz": 4.74, "highest_NQR_line_MHz": 1.26}, "O2": {"Vzz_1e21_V_per_m2": -9.73, "asymmetry": 0.74, "isotope": "17O", "quadrupole_coupling_size_MHz": 6.02, "highest_NQR_line_MHz": 1.66}, "O3": {"Vzz_1e21_V_per_m2": 7.82, "asymmetry": 0.19, "isotope": "17O", "quadrupole_coupling_size_MHz": 4.84, "highest_NQR_line_MHz": 1.44}, "O4": {"Vzz_1e21_V_per_m2": -8.85, "asymmetry": 0.72, "isotope": "17O", "quadrupole_coupling_size_MHz": 5.48, "highest_NQR_line_MHz": 1.52}}}, "structure": {"cell": {"a": 9.525, "b": 5.705, "c": 6.402, "beta": 128.25}, "sites": [["Zn", "2a", 0, 0, 0], ["Ti", "2a", 0.4969, 0, 0.5647], ["As", "2a", 0.1756, 0, 0.5988], ["As", "2a", 0.6842, 0, 0.0921], ["O", "2a", 0.2411, 0, 0.385], ["O", "2a", 0.7604, 0, 0.8926], ["O", "4b", 0.0221, 0.2413, 0.4169], ["O", "4b", 0.0245, 0.2829, 0.8618]], "relaxed_in": "r²SCAN", "starting_structure": "a calculated one from the Alexandria database"}, "ground_state": {"method": "r²SCAN", "program": "dft", "energy_above_hull_meV_per_atom": 76, "magnetic_order": "none"}, "notes_on_the_results": {"notes": ["By Löwdin's projections, As1's p orbital along the axis of Vzz holds 0.93 electrons, and the two across it 0.56 each on average; As2's p orbital along the axis of Vzz holds 0.97 electrons, and the two across it 0.58 each on average. These counts move charge from anions to cations, so they compare only between sites with like neighbours, and to about 0.03 electron. In our tests such counts followed large changes of a gradient, but not always those of about 10%.", "Where the asymmetry is near 1, Vzz's sign and axis say little.", "The remaining notes are on the crystal's structure and ground state.", "The crystal's relaxation began in space group P1 with 10 atoms in the primitive cell, and ended within 0.03 Å of the higher symmetry of space group Cm."]}, "run_times": {"this_property": ["r²SCAN single point with electric field gradients (10 atoms, 7×7×7 k-mesh): 14 s on 16 vCPUs (AMD EPYC).", "r²SCAN single point (10 atoms, 7×7×7 k-mesh): 15 s on 16 vCPUs (AMD EPYC).", "Together these used 7.7 vCPU-minutes."]}}